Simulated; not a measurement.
{"formula": "BiNi2BP2O10", "space_group": "P2_1/m", "property": "electric field gradients and quadrupole couplings", "method": {"name": "r²SCAN+U (U = 2.4 eV on Ni)", "program": "our DFT code", "known_error": "In our tests on 74 crystals, none a known magnet or with a U, 83 quadrupole couplings lay typically 10% from the measured ones, but small ones can be far off, and in four salts with nearly degenerate d orbitals Fe's Mössbauer splittings were mostly 1.6 to 3 times too large."}, "notes": ["The gradients are for atoms at rest. Vzz is the tensor's principal value of largest size. A coupling is the size of eQVzz/h, for the isotope's tabulated quadrupole moment Q (Stone, IAEA, INDC(NDS)-0833, 2021, and for Bi arXiv:2503.19488). A site's number counts its element's sites in the structure's order. The gradients are calculated with harder PAW data than usual, which can change the gradients at elements other than Bi by about a tenth.", "Spin–orbit coupling is left out, which can move the gradients at and beside Bi. In our tests it moved some heavy elements' by next to nothing, and Bi's in Bi₂Se₃ by over half.", "The gradient at Ni is less sure than the known error says. In our repeats of gradients over 0.3 × 10²¹ V/m² that passed our other checks, our DFT code's and VASP's sizes differed by over a quarter at 17 of 48 sites of Ni and 12 of 44 of Ir, against 4% of all others.", "The gradients are those of the magnetic state, whose order, uneven filling of the orbitals or slight distortion can give a site a gradient or an asymmetry that the structure's symmetry forbids. Where it makes a site's atoms differ, the largest is given. An NQR line leaves out the hyperfine field of that order, which would split it.", "The remaining notes are on the crystal's structure and ground state.", "In our tests on oxides of divalent Mn or Ni, the gap in r²SCAN with a U was mostly too narrow, by up to 1.8 eV.", "r²SCAN+U can choose the wrong magnetic order, or give one to a crystal that really has none."], "caution": "Some of these results are doubtful; see the notes after them.", "structure": {"cell": {"a": 5.052, "b": 11.262, "c": 6.335, "beta": 107.1}, "sites": [["Bi", "2e", 0.2489, 0.25, 0.0566], ["Ni", "4f", 0.1509, 0.6058, 0.6648], ["B", "2e", 0.4377, 0.25, 0.512], ["P", "4f", 0.2937, 0.5645, 0.2144], ["O", "2e", 0.1513, 0.25, 0.3639], ["O", "2e", 0.6258, 0.25, 0.3743], ["O", "4f", 0.0833, 0.5492, 0.3451], ["O", "4f", 0.1463, 0.6253, 0.9922], ["O", "4f", 0.4303, 0.0518, 0.1815], ["O", "4f", 0.4658, 0.1446, 0.6542]], "relaxed_in": "r²SCAN+U (U = 2.4 eV on Ni)", "starting_structure": "a measured one from the Crystallography Open Database"}, "values": {"sites": {"Bi": {"Vzz_1e21_V_per_m2": -66.6, "asymmetry": 0.38, "Vzz_axis": "towards a neighbouring O", "isotope": "209Bi", "quadrupole_coupling_size_MHz": 679, "highest_NQR_line_MHz": 112}, "Ni": {"Vzz_1e21_V_per_m2": 3.96, "asymmetry": 0.93, "isotope": "61Ni", "quadrupole_coupling_size_MHz": 15.5, "highest_NQR_line_MHz": 8.81}, "B": {"Vzz_1e21_V_per_m2": 0.48, "asymmetry": 0.82, "isotope": "11B", "quadrupole_coupling_size_MHz": 0.473, "highest_NQR_line_MHz": 0.262}, "P": {"Vzz_1e21_V_per_m2": 2.17, "asymmetry": 0.57}, "O1": {"Vzz_1e21_V_per_m2": -4.64, "asymmetry": 0.78, "isotope": "17O", "quadrupole_coupling_size_MHz": 2.87, "highest_NQR_line_MHz": 0.787}, "O2": {"Vzz_1e21_V_per_m2": 5.84, "asymmetry": 0.26, "isotope": "17O", "quadrupole_coupling_size_MHz": 3.61, "highest_NQR_line_MHz": 1.07}, "O3": {"Vzz_1e21_V_per_m2": 8.23, "asymmetry": 0.75, "isotope": "17O", "quadrupole_coupling_size_MHz": 5.09, "highest_NQR_line_MHz": 1.4}, "O4": {"Vzz_1e21_V_per_m2": 8.93, "asymmetry": 0.66, "isotope": "17O", "quadrupole_coupling_size_MHz": 5.53, "highest_NQR_line_MHz": 1.55}, "O5": {"Vzz_1e21_V_per_m2": 8.77, "asymmetry": 0.74, "isotope": "17O", "quadrupole_coupling_size_MHz": 5.43, "highest_NQR_line_MHz": 1.5}, "O6": {"Vzz_1e21_V_per_m2": 11.7, "asymmetry": 0.37, "isotope": "17O", "quadrupole_coupling_size_MHz": 7.24, "highest_NQR_line_MHz": 2.12}}}, "ground_state": {"method": "r²SCAN+U", "program": "our DFT code", "energy_above_hull_meV_per_atom": 0, "magnetic_order": "antiferromagnetic"}, "notes_on_the_results": {"notes": ["By Löwdin's projections, Bi's p orbital along the axis of Vzz holds 0.61 electrons, and the two across it 0.46 each on average. These counts move charge from anions to cations, so they compare only between sites with like neighbours, and to about 0.03 electron. In our tests an imbalance of under 0.2 electron followed the gradient poorly.", "Where the asymmetry is near 1, Vzz's sign and axis say little."]}, "run_times": {"this_property": ["Our DFT code, r²SCAN+U single point with electric field gradients (32 atoms, 126 k-points, spin-polarised, 800 eV cutoff): 4.3 min on 16 vCPUs (AMD EPYC).", "Our DFT code, r²SCAN+U single point (32 atoms, 126 k-points, spin-polarised): 99 s on 16 vCPUs (AMD EPYC).", "Together these used 95 vCPU-minutes."]}}